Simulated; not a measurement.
{"formula": "CaAu2Ge2", "space_group": "I4/mmm", "property": "electric field gradients and quadrupole couplings", "method": {"name": "r²SCAN", "program": "dft", "known_error": "These runs use's own PAW data, which differ from the ground state's."}, "notes": ["The gradients are for atoms at rest. Vzz is the tensor's principal value of largest size. A coupling is the size of eQVzz/h, for the isotope's tabulated quadrupole moment Q (Stone, IAEA, INDC(NDS)-0833, 2021).", "Spin–orbit coupling is left out, which can move the gradients at and beside Au. In our tests it moved some heavy elements' by next to nothing, and Bi's in Bi₂Se₃ by over half."], "caution": "Some of these results are doubtful; see the notes after them.", "values": {"sites": {"Ca": {"Vzz_1e21_V_per_m2": -0.18, "asymmetry": 0.0, "isotope": "43Ca", "quadrupole_coupling_size_MHz": 0.18, "highest_NQR_line_MHz": 0.039}, "Au": {"Vzz_1e21_V_per_m2": -3.76, "asymmetry": 0.0, "Vzz_axis": "along c", "isotope": "197Au", "quadrupole_coupling_size_MHz": 49.7, "highest_NQR_line_MHz": 24.9}, "Ge": {"Vzz_1e21_V_per_m2": 1.82, "asymmetry": 0.0, "isotope": "73Ge", "quadrupole_coupling_size_MHz": 8.63, "highest_NQR_line_MHz": 1.44}}}, "structure": {"cell": {"a": 4.456, "c": 10.295}, "sites": [["Ca", "2a", 0, 0, 0], ["Au", "4d", 0, 0.5, 0.25], ["Ge", "4e", 0, 0, 0.3818]], "relaxed_in": "r²SCAN", "starting_structure": "a measured one from the Crystallography Open Database"}, "ground_state": {"method": "r²SCAN", "program": "dft", "energy_above_hull_meV_per_atom": 40, "magnetic_order": "none"}, "notes_on_the_results": {"notes": ["By Löwdin's projections in the DFT code, Au's d orbitals hold 9.63 electrons, and dxy + dx²−y² − (dxz + dyz)/2 − dz² is +0.01, with z along the axis of Vzz. These counts move charge from anions to cations, so they compare only between sites with like neighbours, and to about 0.03 electron. A positive imbalance makes Vzz more positive, but uneven p orbitals, which aren't counted, often outweigh it.", "The gradient at Au is less sure than the known error says. Those of linear gold(I) were 11 to 38% too small, and those of square-planar gold(III) up to 1.9 mm/s off, most of all where the measured one is near zero.", "At Ca and Ge, a coarser mesh of k-points may change the gradient by up to a quarter, or by 0.04 × 10²¹ V/m² where it is small."]}, "run_times": {"this_property": ["r²SCAN single point with electric field gradients (5 atoms, 3,888 k-points): 40 s on 4 vCPUs (Intel Xeon).", "r²SCAN single point with electric field gradients on a coarser k-mesh as a check (5 atoms, 2,025 k-points): 56 s on 4 vCPUs (Intel Xeon).", "r²SCAN single point (5 atoms, 864 k-points): 12 s on 4 vCPUs (AMD EPYC).", "Together these used 7.2 vCPU-minutes."]}}